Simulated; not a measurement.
{"what": "The passage of one CO₂ molecule from the gas through monolayer h-BN with a triangular 16-atom hole (ten B and six N) whose 12 rim atoms are replaced by O.", "series": ["Gases through monolayer h-BN with a triangular 16-atom hole (ten B and six N) whose 12 rim atoms are replaced by O (the gas changes)", "CO₂ through openings in monolayer h-BN (the opening changes)"], "method": "Plane-wave PAW DFT in VASP 6.6.1, with Gaussian smearing of 0.01 eV, and a correction of the energy for the cell's dipole. Structures, and every value that names no other method, are from r²SCAN+rVV10 on Γ alone, at its own lattice constant. Structures, paths and vibrations are on quicker settings (450 eV, coarser grids and softer datasets), and the values under energies are single points at 500 eV. At each minimum and top the next lower total moment was tried too. So was the next higher, if the free guest and the empty sheet have that much, if moments were opposed, or if the gap for turning a spin was under 1.2 eV. Where a low-lying state had two or more unpaired electrons on separate atoms, one start with those opposed was tried as well. The values of HSE06+D3(BJ), rev-vdW-DF2, RPBE+D3(0) are single points at those structures, from r²SCAN+rVV10's lowest spin state and any of another total within 0.4 eV, and not their own minima or saddles. D3 is added by the library dftd3, with no three-body term. The periodic cell is neutral, with one guest, and the sheet free-standing, with no substrate or field. Spin is collinear, with no spin–orbit coupling. Energies are static, with no zero-point or thermal terms, except where they say so.", "search": "The learned potential PET-MAD-S 1.6 proposed the structures. It relaxed the gas from 36 random places and turns within the sheet, each at a fixed height and within 4.0 Å of the defect's middle, and from ten above it. From 2 of the lowest of those in which the gas and the sheet stayed whole, it pulled the gas out to both sides, which gave 2 whole ways through. r²SCAN+rVV10 followed the lowest from end to end, by our own optimiser: each image was relaxed across the path, with a spring to its proposed place, and the saddles of any highest humps were then converged with no spring. A saddle's order was tested only in the gas's own vibrations. Minima were relaxed in r²SCAN+rVV10 with every atom free and the cell fixed. No way was tried on which the gas comes out in pieces or changes atoms with the sheet, and reactions weren't searched for, so a lower route or minimum may exist.", "lab_check": "This kind missed four of its five marks against measurements, in r²SCAN+rVV10, one of them only for want of two rates. The barriers out of bilayer silica's cage for Ar, Kr and Xe are 1% under, 11% over and 22% over those that we infer from release temperatures on Ru (Zhong et al., Adv. Funct. Mater. 29, 1806583), so their rise from Ar to Xe is 57% too steep. Ten wells on graphene are 19% deeper in all than values scaled from graphite's, and neon's twice as deep. Three wells' heights are within 4%. Of twelve measured limits on rates through perfect sheets, ten are met, and for two we have no rate. We found no measured barrier for a known vacancy, boundary or hole, so those are unchecked.", "known_errors": "The search can miss a lower path or minimum. Eight random cases were searched again, harder and from another seed: seven gave the same within 2 meV, and one a top 16% higher. In cells 1.8 times as large, three cases on graphene and h-BN had tops and wells within 7%. The other functionals are at the main one's lattice constant, so part of their spread is strain. In graphene and h-BN, RPBE gains about 0.8 eV for each Å by which the sheet's bonds lengthen in all, which can be most of a low barrier, and rev-vdW-DF2 a third of that. On the chalcogenides that turns the relaxations' noise into up to 0.01 eV, or all of helium's well. ", "definitions": "Energies count from the free, relaxed gas and the empty sheet, unless they say otherwise. The path runs from above the sheet to below it. A height is that of the gas's centre of mass over the sheet's middle plane, as that lies about the opening. A well is a minimum in which the gas is whole, and none of its atoms lies within 1.2 times their covalent radii's sum of one of the sheet's. A minimum that fails that test counts as bonded, but for a noble gas's. The energy that is simply called the well's is that of the lowest before the path's first hump, or where the faces are alike or, as here, a flat sheet buckles by under 0.3 Å, of any deeper one after its last, whose mirror image would come first. One within the opening is any between the first and last humps, and can lie outside the sheet. The contacts are the shortest, and the tightest for the atoms' covalent radii, and needn't be whole shells. An element's widening is the mean move, away from the gas and within the sheet's plane, of its atom that is nearest to the gas and any up to 0.3 Å further. A tilt is the angle of the molecule's axis from the upward normal.", "empty_sheet": {"cell": "B54O12N46", "lattice_constant_A": 2.498, "faces_are_alike": false, "widest_straight_channel_radius_to_the_nuclei_A": 3.88, "buckling_A": 0.17, "cell_moment_muB": 0, "gap_between_the_cells_levels_at_Γ_eV": {"r²SCAN+rVV10": 5.56, "HSE06+D3(BJ)": 6.05}, "about": "This is the lowest form that was found from starts near the plain cut. One whose atoms have hopped to other sites could be lower.", "largest_move_as_the_opening_relaxed_A": 0.14}, "free_gas": {"bonds_A": ["C–O 1.168", "C–O 1.168"], "moment_muB": 0}, "outcome": "In r²SCAN+rVV10 the path's images show no hump of over 0.02 eV, so no saddle was climbed.", "energies": {"well_over_the_free_gas_eV": {"r²SCAN+rVV10": -0.293, "HSE06+D3(BJ)": -0.243, "rev-vdW-DF2": -0.239, "RPBE+D3(0)": -0.222}}, "agreement": {"well_over_the_free_gas": "The 4 functionals span 0.071 eV (24% of r²SCAN+rVV10's value), and agree on the sign."}, "well": {"height_A": -0.09, "from_the_axis_A": 1.76, "tilt_degrees": 4, "own_bonds_A": ["C–O 1.168", "C–O 1.168"], "closest_contacts_A": ["C to O 2.82", "C to O 2.84", "O to O 3.05", "O to O 3.06", "O to O 3.07", "O to O 3.07"], "bader_charge_e": -0.01, "largest_move_of_a_sheet_atom_A": 0.04, "cell_moment_muB": 0, "gap_between_the_cells_levels_at_Γ_eV": {"r²SCAN+rVV10": 5.57, "HSE06+D3(BJ)": 6.06}}, "path": {"about": "In r²SCAN+rVV10 on the quicker settings, with the smearing's entropy. Here energies count from the first image, in which the gas is already near the sheet, at about -0.05 eV from the free gas. The images include the saddles that were climbed. The others are only roughly relaxed, on springs, and can lie a few per cent over those. Of two humps that mirror each other only one was climbed.", "images_height_A": [3.72, 3.19, 2.67, 2.14, 1.76, 1.42, 1.01, 0.57, 0.25, -0.02, -0.29, -0.64, -1.07, -1.48, -1.83, -2.17, -2.68, -3.2, -3.73], "images_eV": [0.0, -0.03, -0.08, -0.12, -0.15, -0.18, -0.2, -0.23, -0.23, -0.23, -0.24, -0.23, -0.2, -0.17, -0.14, -0.12, -0.09, -0.04, 0.0], "images_tilt_degrees": [75, 75, 74, 68, 61, 57, 42, 28, 14, 1, 12, 28, 45, 57, 61, 67, 74, 75, 75]}, "structures": {"about": "Cartesian positions in Å, from r²SCAN+rVV10, of the guest and then of 30 of the sheet's atoms about its way.", "cell": [[19.986, 0.0, 0.0], [-9.993, 17.309, 0.0], [0.0, 0.0, 14.0]], "empty": ["B -2.45 4.35 -0.03", "O -1.22 3.69 -0.04", "B 2.54 -4.30 -0.05", "O 2.58 -2.90 -0.06", "O 3.81 -0.78 -0.06", "B 0.00 4.35 -0.02", "O 1.22 3.69 -0.04", "N 0.00 5.79 0.02", "B 3.76 -2.17 -0.04", "N 5.01 -2.89 0.01", "B 4.99 -0.05 -0.04", "N 6.25 -0.75 0.00", "O 5.03 1.33 -0.06", "B 2.45 4.35 -0.03", "O 3.66 3.69 -0.05", "B 1.24 6.51 0.03", "N 2.48 5.79 0.00", "B 6.26 -2.18 0.02", "B 6.19 2.09 -0.05", "B 4.91 4.31 -0.05", "N 6.16 3.56 -0.05", "B -4.99 -0.05 -0.02", "O -3.81 -0.78 -0.04", "O -5.03 1.33 -0.04", "B -2.54 -4.30 -0.03", "O -1.36 -5.02 -0.05", "B -3.76 -2.17 -0.02", "O -2.58 -2.90 -0.04", "O -3.66 3.69 -0.05", "O 1.36 -5.02 -0.07"], "well": ["C 1.53 0.90 -0.14", "O 1.46 0.85 1.03", "O 1.58 0.93 -1.30", "B -2.45 4.35 -0.03", "O -1.22 3.69 -0.05", "B 2.54 -4.30 -0.05", "O 2.58 -2.90 -0.07", "O 3.81 -0.79 -0.06", "B 0.00 4.35 -0.02", "O 1.22 3.69 -0.05", "N 0.00 5.79 0.03", "B 3.77 -2.18 -0.03", "N 5.02 -2.90 0.03", "B 5.00 -0.06 -0.04", "N 6.26 -0.75 0.01", "O 5.02 1.32 -0.07", "B 2.45 4.35 -0.04", "O 3.66 3.69 -0.06", "B 1.24 6.52 0.04", "N 2.48 5.79 0.01", "B 6.26 -2.18 0.04", "B 6.19 2.09 -0.06", "B 4.91 4.31 -0.06", "N 6.16 3.56 -0.07", "B -4.99 -0.05 -0.05", "O -3.81 -0.78 -0.07", "O -5.03 1.33 -0.07", "B -2.54 -4.30 -0.05", "O -1.36 -5.02 -0.08", "B -3.76 -2.17 -0.04", "O -2.58 -2.90 -0.07", "O -3.66 3.69 -0.06", "O 1.37 -5.02 -0.08"]}, "run_times": ["r²SCAN+rVV10 relaxations of the perfect sheet's unit in VASP, at eight lattice constants (2 atoms): 412 s on 8 vCPUs (AMD EPYC).", "starting structures, relaxed by the learned potential PET-MAD-S 1.6, 2 runs (112 atoms): 98 to 314 s each on 4 vCPUs (AMD EPYC).", "r²SCAN+rVV10 relaxation in VASP, with any trials of other spin states, 6 runs (112 to 115 atoms): 2,691 to 11,978 s each on 16 vCPUs (AMD EPYC, Intel Xeon).", "r²SCAN+rVV10 relaxation in VASP, with any trials of other spin states (3 atoms): 222 s on 8 vCPUs (AMD EPYC).", "a search for resting places and paths, by the learned potential PET-MAD-S 1.6 (115 atoms): 1,704 s on 8 vCPUs (Intel Xeon).", "r²SCAN+rVV10 relaxation of one image across its path, in VASP, 19 runs (115 atoms): 521 to 1,721 s each on 16 vCPUs (AMD EPYC, Intel Xeon).", "single points in VASP, with any trials of other spin states, by r²SCAN+rVV10, rev-vdW-DF2, RPBE+D3(0), 2 runs (112 to 115 atoms): 1,114 to 1,263 s each on 16 vCPUs (AMD EPYC).", "single points in VASP, with any trials of other spin states, by r²SCAN+rVV10, HSE06+D3(BJ), 2 runs (112 to 115 atoms): 1,132 to 1,352 s each on 32 vCPUs (Intel Xeon).", "the guest's vibrations by finite differences, in r²SCAN+rVV10, in VASP (3 atoms): 1,018 s on 8 vCPUs (AMD EPYC).", "single points in VASP, with any trials of other spin states, by r²SCAN+rVV10, rev-vdW-DF2, RPBE+D3(0) (3 atoms): 487 s on 8 vCPUs (AMD EPYC).", "single points in VASP, with any trials of other spin states, by r²SCAN+rVV10, HSE06+D3(BJ) (3 atoms): 297 s on 8 vCPUs (AMD EPYC).", "single points in VASP, with any trials of other spin states, by r²SCAN+rVV10 (3 atoms): 65 s on 8 vCPUs (Intel Xeon)."]}